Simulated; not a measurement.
{"formula": "CaV2O6", "space_group": "C2/m", "property": "thermal expansion", "method": {"name": "the quasi-harmonic approximation to first order (Grüneisen's relation), by finite displacements in r²SCAN", "program": "The DFT code for the forces and stresses, with our own scripts for the phonons and their sums", "known_error": "In our test of r²SCAN on 31 insulators without moments, mostly simple and all bonded in three dimensions, which left out unsettled results, the mean coefficient near 300 K was typically 9% from the measured one, and nine in ten were within 20%."}, "notes": ["Wavevectors q are in the reciprocal axes of the conventional cell.", "The remaining notes are on the crystal's structure and ground state.", "A crystal with this formula and space group has been made, but this one began from another, predicted structure, and needn't have the same arrangement of atoms.", "In our tests on thirteen oxides of pentavalent V, the gap in r²SCAN was from 13% narrower than the measured one to 30% wider, and more often wider."], "caution": "Some of these results are doubtful; see the notes after them.", "values": {"mean_linear_expansion_at_300_K_1e-6_per_K": null}, "structure": {"cell": {"a": 9.358, "b": 3.579, "c": 7.126, "beta": 111.8}, "sites": [["Ca", "2a", 0, 0, 0], ["V", "4i", 0.1883, 0, 0.6384], ["O", "4i", 0.0308, 0, 0.6928], ["O", "4i", 0.3026, 0, 0.4349], ["O", "4i", 0.3318, 0, 0.8645]], "relaxed_in": "r²SCAN", "starting_structure": "a calculated one from the Alexandria database"}, "ground_state": {"method": "r²SCAN", "program": "dft", "energy_above_hull_meV_per_atom": 7, "magnetic_order": "none"}, "notes_on_the_results": {"notes": ["The expansion isn't settled, since at the wavevectors that were sampled some modes change so steeply with strain that by 300 K the terms which this first-order theory leaves out are large. The mode most at fault lies at 50 cm⁻¹, with 43% of its kinetic energy on V, and has a Grüneisen parameter of 36.6. Taken at face value it gives a mean linear coefficient of 22.2 × 10⁻⁶/K. The numbers that follow may be far off, and aren't counted as results. The phonons are frozen waves at 3 special wavevectors, in supercells of up to 18 atoms, with the crystal pulled and pushed by up to 0.8%. The wavevectors were chosen from the lattice alone, since none of the learned potentials could guide the choice.", "At 300 K the mean linear coefficient is 22.2 × 10⁻⁶/K: 21.7 along a, 8.6 along b and 12.8 along c. The mean coefficient is 16.0 at 100 K and 20.9 at 200 K. By 400 K its length in one direction has changed by over 1.7%, beyond which this first-order theory isn't trusted. At face value, and if the crystal stays solid, it gives 22.6 at 400 K, 22.7 at 500 K, 22.7 at 700 K, 22.7 at 1000 K, 22.7 at 1300 K and an average of 22.7 from 300 to 1000 K, which isn't counted as a result. The modes and the stiffness are kept as at 0 K, so above 300 K a real crystal's coefficient usually rises further than these do.", "At 300 K the coefficient is the mean Grüneisen parameter, 1.19, times the heat capacity, 2.45 J/(K cm³), over three times the bulk modulus, 43.7 GPa by Reuss's bound, all at the volume that zero-point motion gives at 0 K. The first two multiply to the thermal pressure coefficient, by which the pressure rises at fixed volume: 2.91 MPa/K. The full quasi-harmonic approximation, which lets the crystal soften as it swells, runs away by 300 K. Here the full approximation takes each frequency as a straight line in the strain. In our test on seven cubic crystals, a fifth to a third of its rise over the first-order value came from that simplification.", "The lowest third of the modes, at 153 cm⁻¹ on average and with 49% of their kinetic energy on O, have a Grüneisen parameter of 2.24, and add 18.1 × 10⁻⁶/K to the mean coefficient. For the middle third (335 cm⁻¹, 72% on O) those are 0.53 and 3.6, and for the highest (699 cm⁻¹, 79% on O) 0.13 and 0.5. Each parameter may be off by 0.4 or more.", "Modes with a negative Grüneisen parameter, which stiffen as the crystal swells, take 6.7 × 10⁻⁶/K from the mean coefficient, which is 23% of what the rest adds. They lie at 175 cm⁻¹ on average, with 43% of their kinetic energy on O.", "In so low a symmetry the expansion's principal directions needn't be the cell's axes. The three principal coefficients are −2.9, 8.6 and 60.9 × 10⁻⁶/K at 300 K. The lowest lies at 38° to a, 90° to b and 30° to c, and the highest at 52° to a, 90° to b and 60° to c. At that rate β changes by −3.36° for each 1000 K.", "Zero-point motion changes the static crystal's volume by +0.53%, and warming to 300 K by a further +1.50%, which makes 12.56 Å³ per atom. The bulk modulus, 48.1 GPa in the static crystal, changes far more steeply with that than a crystal's usually does. So it isn't given when warm, and the coefficients, which are divided by it, are less sure. The heat capacity at 300 K is 18.3 J/(K·mol of atoms) at constant volume, and 18.7 at constant pressure.", "The calculated modes' frequencies follow, in cm⁻¹ at the volume of 0 K, with each one's Grüneisen parameter under an even pressure in brackets. At q = (0, 0, 1/2), which stands for 25.0% of the zone: 47 (40), 83 (−0.25), 87 (2.90), 104 (0.32), 120 (0.15), 168 (1.50), 178 (−2.19), 206 (0.66), 231 (3.06), 241 (0.74), 245 (1.59), 261 (0.38), 324 (0.63), 337 (−0.66), 344 (−0.47), 363 (0.09), 371 (0.19), 403 (0.90), 450 (0.55), 463 (1.36), 501 (−0.23), 557 (−0.54), 667 (−0.38), 823 (−0.76), 862 (−0.58), 941 (−0.33), 960 (−0.14). At q = (1, 0, 1/2), which stands for 25.0% of the zone: 72 (15), 85 (2.93), 104 (−0.36), 153 (−1.93), 158 (3.74), 160 (1.35), 171 (−0.23), 178 (3.77), 225 (1.65), 240 (0.01), 242 (0.47), 259 (1.25), 284 (1.25), 317 (1.54), 355 (−0.09), 355 (−0.56), 365 (0.20), 428 (0.57), 445 (0.41), 467 (1.99), 491 (−0.71), 550 (−0.72), 668 (−0.37), 856 (−0.24), 888 (−0.62), 900 (−0.46), 974 (−0.52). At q = (1/2, 1/2, 1/2), which stands for 50.0% of the zone: 58 (−9.38), 132 (2.56), 136 (4.72), 162 (1.76), 182 (0.76), 194 (1.31), 197 (0.20), 204 (0.34), 225 (1.16), 270 (1.64), 277 (0.50), 277 (0.47), 338 (0.55), 373 (0.18), 386 (−0.02), 398 (0.70), 421 (0.46), 426 (0.75), 455 (1.68), 474 (0.15), 486 (0.18), 717 (−0.06), 741 (0.11), 808 (−0.67), 870 (−0.54), 883 (−0.17), 914 (−0.33).", "In DFT the crystal has no imaginary mode at the wavevectors that were calculated for these numbers, at the volume that it has at rest. But in the learned potentials PET-OMAD, PET-MAD and PET-OMat, which relax the structure in place of DFT, the crystal has imaginary modes of 37i, 66i and 54i cm⁻¹ at rest or under a slight strain. None of the distortions that DFT tried, which a separate search in learned potentials chose and which were frozen in with nothing relaxed, lowers its energy by as much as 0.3 meV per atom. If it has a very soft mode after all, so few wavevectors miss what that adds. Left out are defects, melting and other changes of phase, and any anharmonicity beyond the modes' shift with strain.", "A separate calculation of its harmonic spectrum, by frozen waves, found no imaginary mode at its own wavevectors.", "The remaining notes are on the crystal's structure and ground state.", "The crystal lies 7 meV per atom above another structure of this formula, one from the Materials Project in space group C2/m too but 14% larger in volume."]}, "run_times": {"this_property": ["The learned potential PET-OMAD, relaxation, and quasi-harmonic phonons in supercells (9-atom unit cell): 2.1 min on 4 vCPUs (AMD EPYC).", "The learned potential PET-MAD, relaxation, and quasi-harmonic phonons in supercells (9-atom unit cell): 2.2 min on 4 vCPUs (AMD EPYC).", "The learned potential PET-OMat, relaxation, and quasi-harmonic phonons in supercells (9-atom unit cell): 89 s on 4 vCPUs (AMD EPYC).", "The learned potential PET-MAD, search for soft phonons and shears in small supercells, with nothing relaxed (9-atom unit cell, 6 irreducible q-points): 34 s on 4 vCPUs (AMD EPYC).", "The learned potential PET-OMat, search for soft phonons and shears in small supercells, with nothing relaxed (9-atom unit cell, 6 irreducible q-points): 25 s on 4 vCPUs (AMD EPYC).", "r²SCAN single point, 89 runs: from 4 s (18 atoms, 225 k-points) to 25 s (18 atoms, 96 k-points) on 16 vCPUs, summing to 18 min.", "r²SCAN single point, 248 runs: from 6 s (9 atoms, 240 k-points) to 58 s (18 atoms, 72 k-points) on 4 vCPUs, summing to 2.4 h.", "Together these used 15 vCPU-hours."]}}